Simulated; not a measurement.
{"series": "TaI5* + H* → TaI4* + HI*, on the clean faces of conductors", "what_changes": "the face", "about": "These values are gathered from the members' own records, and the series may have further members that aren't given here. A pair of members is compared in the methods that have both. The methods disagree on it if two put it in opposite orders, each by more than any stated margin, and it's otherwise too close to tell if one is within that margin. Signs are counted likewise. A percentage is null where the mean size is within the margin. Agreement between methods doesn't show that they're right.", "quantities": [{"quantity": "the reaction's energy, in eV", "methods_and_checks": ["Plane-wave PAW DFT. rev-vdW-DF2 made the structures and vibrations, from starts that learned potentials proposed, and r²SCAN+rVV10, optB88-vdW and RPBE are single points on those structures. optB88-vdW is close kin to rev-vdW-DF2, so their agreement shows little, and RPBE has no dispersion, so it binds large fragments too weakly. A star marks what is adsorbed. Each fragment is alone in its cell on a clean face, where a film that grows is crowded and rough. Energies are electronic, with no zero-point energy unless they say so. Against 9 binding energies of H, O and small molecules on Ru, Rh and Ir, derived from measurements, the mean absolute error was 0.33 eV (29% of the mean size) in rev-vdW-DF2, 0.49 (43%) in r²SCAN+rVV10, 0.33 (29%) in optB88-vdW and 0.29 (25%) in RPBE. In rev-vdW-DF2, all of them were too strong. RPBE's error is mostly that of NH₃ and two alkanes, which it binds too weakly or not at all. In rev-vdW-DF2, 7 differences between them of over 0.2 eV (0.61 on average) were 25% off, and 100% had the right sign. So rev-vdW-DF2 missed our pass mark (0.2 eV and 25%, with differences under 50% off and 85% right in sign). Trends between faces are barely tested. No measured case had a halogen, a precursor or a large ligand, or was on Mo or a compound. In all 26 whole reactions that were checked against tabulated enthalpies (of metal halides, carbonyls and RuO₄), all four methods put the way from the gaseous precursor to the film too far uphill, by a mean 1.6 to 1.9 eV a molecule (47% to 57% of the mean size). Their spread doesn't show this error, and how it's shared among the steps is unknown."], "members": [{"member": "Al₃Ta(110)", "rev-vdW-DF2": 0.03, "r²SCAN+rVV10": 0.24, "optB88-vdW": 0.11, "RPBE": 0.0}, {"member": "TaSi₂(10-12)", "rev-vdW-DF2": 0.36, "r²SCAN+rVV10": 0.4, "optB88-vdW": 0.33, "RPBE": 0.1}]}]}